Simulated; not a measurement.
{"formula": "Ca5MgTe6", "space_group": "C2/m", "property": "point defect", "of": {"defect": "Ca on Mg's site"}, "method": {"name": "r²SCAN+rVV10 supercell at one k-point, searched from several starting structures in PBEsol, corrected for its size, and set against HSE06's band edges", "program": "VASP 6.6.1, with our DFT code for the band edges and the permittivity, and pydefect 0.10.1 for the correction"}, "notes": ["Charges from +2 to −2 were calculated, in a supercell of 48 atoms whose images lie 11.8 Å apart. There, at one mean-value k-point, away from Γ, VASP relaxed 15 defect structures with PBEsol, and then, with r²SCAN+rVV10, the best at each charge that the defect held. A relaxation stops, often at its first step in the second functional, once it is predicted to gain under 4 meV more in the first or 8 meV in the second, and that gain is counted. One that runs out of steps may have up to 50 meV left. The size correction (after Kumagai and Oba) uses a static permittivity of 13.2 to 13.5 by axis.", "An electron that might trap itself beside it wasn't sought. Only the nearest neighbours are listed, so longer bonds may be left out.", "The remaining notes are on the crystal's structure and ground state.", "The gap in r²SCAN+rVV10 is typically 20 to 30% too narrow, by our tests.", "With spin–orbit coupling a gap in r²SCAN+rVV10 is usually too narrow, so it needn't be nearer the real one than the gap without."], "caution": "Some of these results are doubtful; see the notes after them.", "values": {"host_band_gap_eV": 2.37, "stable_charges": [0], "transition_levels": [], "formation_energy_with_fermi_level_at_valence_band_top_eV": {"0": -0.2}, "formation_energy_with_fermi_level_in_mid_gap_eV": -0.2, "growth_for_these_energies": {"favours_the_defect": "most", "chemical_potentials_from_elements_at_0_K_eV": {"Ca": -1.79, "Mg": 0.0}, "in_equilibrium_with": ["the phases into which the crystal would decompose, in its place", "solid CaTe from the Materials Project", "solid MgTe from the Materials Project"]}}, "structure": {"cell": {"a": 7.693, "b": 13.328, "c": 7.691, "beta": 109.49}, "sites": [["Ca", "2a", 0, 0, 0], ["Ca", "4g", 0, 0.3307, 0], ["Ca", "4h", 0, 0.166, 0.5], ["Mg", "2d", 0, 0.5, 0.5], ["Te", "4i", 0.2592, 0, 0.7438], ["Te", "8j", 0.2425, 0.3384, 0.7435]], "relaxed_in": "r²SCAN+rVV10", "starting_structure": "a calculated one from the Alexandria database"}, "ground_state": {"method": "r²SCAN+rVV10", "program": "our DFT code", "energy_above_hull_meV_per_atom": 21, "magnetic_order": "none"}, "repeats": [{"of": "the study of a defect", "report": ["With r²SCAN+rVV10, our DFT code recomputed the charge states that are stable or nearly so, on VASP's structures, with its own PAW files and elemental energies. The conditions of growth, the permittivity and HSE06's shift of the band edges weren't recomputed. Our DFT code's orbitals weren't examined, so VASP's runs decide which states count, and which of them move with a band edge. VASP's values are in brackets. Counting from the valence-band top, it has no level in the gap. The defect's formation energy in mid-gap is −0.22 eV (−0.20 eV).", "VASP finds no donor level, and the states that our DFT code repeated give none. VASP finds no acceptor level, and the states that our DFT code repeated give none."], "run_times": {"this_calculation": ["Our DFT code, r²SCAN+rVV10 single point, 2 runs (48 atoms, 1 k-point): 35 to 40 s each on 4 vCPUs (Intel Xeon).", "Our DFT code, r²SCAN+rVV10 single point with band energies (12 atoms, 4×4×4 k-mesh, bands at 4 k-points): 23 s on 4 vCPUs (Intel Xeon).", "Our DFT code, r²SCAN+rVV10 single point with band energies (12 atoms, 4×4×4 k-mesh, bands at 26 k-points): 16 s on 16 vCPUs (Intel Xeon).", "Together these used 11 vCPU-minutes."]}}], "notes_on_the_results": {"notes": ["Its formation energy is below zero at every Fermi level, so either the crystal takes up this defect in bulk, or a competing phase that would limit it isn't listed.", "Aligned by the mean electrostatic potential, HSE06's valence-band top lies 0.24 eV below r²SCAN+rVV10's, and its conduction-band bottom 0.17 eV above r²SCAN+rVV10's, whose gap is 1.96 eV with the supercell's settings. These values leave out spin–orbit coupling, which narrows the ground state's gap by 0.27 eV. Unless it is said below, a deep level stays put while those edges move, so its depth changes by that edge's shift.", "The defect is neutral at every Fermi level, with no level in the gap.", "At a charge of 0, it has 6 Te at 3.14 Å, where Mg had 6 Te at 3.05 Å.", "These energies put the crystal 21 meV per atom above its competing phases of other formulas, which is within the functional's error, so it is taken as level with them, which narrows the chemical potentials' range or fixes them."], "on_the_method": {"known_error": "This sort of defect wasn't checked systematically, but donors' levels deeper than 0.1 eV were 0.4 eV from measured ones on average, and anion vacancies' 0.6 eV; formation energies were 0.5 eV off for Schottky and Frenkel pairs, nearly all in halides, and a like calculation of neutral oxygen vacancies was 0.8 eV off."}}, "run_times": {"this_property": ["Our DFT code, r²SCAN single point, 2 runs (12 atoms): 12 s (3×3×3 k-mesh) and 20 s (5×5×5 k-mesh) on 4 vCPUs (AMD EPYC).", "Our DFT code, r²SCAN single point with band energies (12 atoms, 3×3×3 k-mesh, bands at 73 k-points): 13 s on 16 vCPUs (AMD EPYC).", "Our DFT code, r²SCAN single point with band energies, 2 runs (12 atoms, 3×3×3 k-mesh): 17 s (bands at 23 k-points) and 18 s (bands at 32 k-points) on 4 vCPUs (AMD EPYC).", "Our DFT code, HSE06 single point with band energies, 2 runs (12 atoms, 3×3×3 k-mesh): 82 s (bands at 1 k-point) and 2.7 min (bands at 3 k-points) on 16 vCPUs (AMD EPYC).", "Our DFT code, r²SCAN single point with band energies (12 atoms, 4×4×4 k-mesh, bands at 4 k-points): 11 s on 4 vCPUs (AMD EPYC).", "Our DFT code, r²SCAN DFPT Γ-point phonons, permittivity and Born charges with their ground state (12 atoms, 36 k-points, further k-points of its own for the field's response): 73 s on 16 vCPUs (AMD EPYC).", "pydefect, finite-size charge corrections, 13 runs: 2 to 3 s each on 4 vCPUs (AMD EPYC), summing to 27 s.", "Its runs, timed or not, include those on the perfect crystal, and any on an element, but not those behind its hull of competing phases."]}}